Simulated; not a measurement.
{"material": "amorphous Sr₀.₈Hf₀.₂O₁.₂ on GaN", "family": "amorphous insulators on GaN and silicon carbide", "design": {"channel": "GaN", "host": "Sr", "guest": "Hf", "share": 0.2, "nitrogen": 0}, "what": "one periodic stack of amorphous Sr₀.₈Hf₀.₂O₁.₂ and GaN(0001), with two interfaces", "formula": "Ga120Hf10Sr40H18N120O69", "method": "Quenched from the melt with the learned potential PET-MAD, and partly relaxed in r²SCAN with the channel's inner planes held. The barriers use this stack's line-up, HSE06 edges for the channel, and dielectric-dependent PBE0 edges for the vibrating glass. The channel is two mirrored halves, whose backs are capped with hydrogen and face each other across a gap.", "check_against_measurements": {"summary": "Barriers for holes were compared with 18 photoemission values from three groups, mostly of simple oxides on GaN. A change of insulator within one group's values was 0.63 eV off, against 1.03 eV for predicting no change, but among the metal oxides alone it was hardly better than predicting no change. Barriers for electrons failed the same check (1.6 eV off, no better than no change), and oxynitrides, the interface's own dipole and the other properties are unchecked.", "properties": {"barrier for holes": {"bar": "missed, with an error in a change of 0.63 eV, where 0.5 was allowed and predicting no change gives 1.03", "least_change_taken_as_resolved": "0.65 eV"}}, "failed": {"barrier for electrons": "an error in a change of 1.63 eV, against a bar of 0.50 and 1.60 for predicting no change"}}, "known_limit": "Against 12 measured cases on GaN and SiC, ten of this method's conduction edges were within about 0.8 eV, as often high as low. MgO's was about 3 eV too low, and that of an oxide of Al and Ti 1.5 eV too high. So a change in the barrier for electrons between insulators was no better than predicting none.", "caveats": ["By our own rule, a cell is partly crystallised if its cations' strongest Bragg peak is over half a perfect crystal's. Glassy ones have 0.15 to 0.4 of it, and some lie between.", "The hybrid's gaps of these glasses can miss those of real films by about 2 eV either way. Silica's is 9.9 eV against a measured 8.9 (Afanas'ev and Stesmans, 2000), and MgO's barriers on GaN are 2.3 eV for holes and 0.1 for electrons, against a measured 1.2 and 2.8 (Supardan and colleagues, 2019)."], "quench_ps": 13.8, "partly_crystallised": false, "strongest_bragg_peak_of_the_cations": 0.251, "barriers_ev": {"electrons": 1.736, "holes": -0.077}, "r2scan_gap_at_one_k_point_ev": 1.223, "largest_force_left_ev_angstrom": 0.081, "structure_from_learned_potential": {"lattice_angstrom": [[9.567, 5.524, 0.0], [-9.567, 5.524, 0.0], [0.0, 0.0, 52.162]], "sites_fractional": [["Ga", 0.9948, 0.4924, 0.5369], ["Ga", 0.1775, 0.8425, 0.5425], ["Ga", 0.0005, 0.0013, 0.5282], ["Ga", 0.1707, 0.3357, 0.5308], ["Ga", 0.3264, 0.6676, 0.5414], ["Ga", 0.3293, 0.164, 0.5384], ["Ga", 0.5017, 0.4965, 0.5387], ["Ga", 0.6633, 0.8226, 0.5389], ["Ga", 0.5138, 0.002, 0.5415], ["Ga", 0.6638, 0.3316, 0.5383], ["Ga", 0.8492, 0.6749, 0.5384], ["Ga", 0.8384, 0.1642, 0.5386], ["N", 0.1612, 0.6674, 0.5273], ["N", 0.3441, 0.0021, 0.5275], ["N", 0.1669, 0.1687, 0.5227], ["N", 0.3365, 0.505, 0.5262], ["N", 0.4984, 0.8289, 0.5271], ["N", 0.4971, 0.3289, 0.5256], ["N", 0.673, 0.6631, 0.5262], ["N", 0.8289, 0.9944, 0.5252], ["N", 0.6738, 0.1689, 0.5264], ["N", 0.8312, 0.4991, 0.5257], ["N", 0.0136, 0.841, 0.5249], ["N", 0.001, 0.3292, 0.5243], ["Ga", 0.1666, 0.6677, 0.4893], ["Ga", 0.3351, 0.9994, 0.4896], ["Ga", 0.1692, 0.1679, 0.4855], ["Ga", 0.3366, 0.504, 0.4879], ["Ga", 0.4991, 0.8332, 0.4893], ["Ga", 0.5, 0.3328, 0.4884], ["Ga", 0.6678, 0.6663, 0.4887], ["Ga", 0.8295, 0.9992, 0.4872], ["Ga", 0.6662, 0.1665, 0.4888], ["Ga", 0.8321, 0.4994, 0.4883], ["Ga", 0.002, 0.8308, 0.4872], ["Ga", 0.9983, 0.3327, 0.487], ["N", 0.0, 0.5, 0.4758], ["N", 0.1667, 0.8333, 0.4758], ["N", 0.0, 0.0, 0.4758], ["N", 0.1667, 0.3333, 0.4758], ["N", 0.3333, 0.6667, 0.4758], ["N", 0.3333, 0.1667, 0.4758], ["N", 0.5, 0.5, 0.4758], ["N", 0.6667, 0.8333, 0.4758], ["N", 0.5, 0.0, 0.4758], ["N", 0.6667, 0.3333, 0.4758], ["N", 0.8333, 0.6667, 0.4758], ["N", 0.8333, 0.1667, 0.4758], ["Ga", 0.0, 0.5, 0.4383], ["Ga", 0.1667, 0.8333, 0.4383], ["Ga", 0.0, 0.0, 0.4383], ["Ga", 0.1667, 0.3333, 0.4383], ["Ga", 0.3333, 0.6667, 0.4383], ["Ga", 0.3333, 0.1667, 0.4383], ["Ga", 0.5, 0.5, 0.4383], ["Ga", 0.6667, 0.8333, 0.4383], ["Ga", 0.5, 0.0, 0.4383], ["Ga", 0.6667, 0.3333, 0.4383], ["Ga", 0.8333, 0.6667, 0.4383], ["Ga", 0.8333, 0.1667, 0.4383], ["N", 0.1667, 0.6667, 0.426], ["N", 0.3333, 1.0, 0.426], ["N", 0.1667, 0.1667, 0.426], ["N", 0.3333, 0.5, 0.426], ["N", 0.5, 0.8333, 0.426], ["N", 0.5, 0.3333, 0.426], ["N", 0.6667, 0.6667, 0.426], ["N", 0.8333, 1.0, 0.426], ["N", 0.6667, 0.1667, 0.426], ["N", 0.8333, 0.5, 0.426], ["N", 0.0, 0.8333, 0.426], ["N", 1.0, 0.3333, 0.426], ["Ga", 0.1667, 0.6667, 0.3885], ["Ga", 0.3333, 1.0, 0.3885], ["Ga", 0.1667, 0.1667, 0.3885], ["Ga", 0.3333, 0.5, 0.3885], ["Ga", 0.5, 0.8333, 0.3885], ["Ga", 0.5, 0.3333, 0.3885], ["Ga", 0.6667, 0.6667, 0.3885], ["Ga", 0.8333, 1.0, 0.3885], ["Ga", 0.6667, 0.1667, 0.3885], ["Ga", 0.8333, 0.5, 0.3885], ["Ga", 0.0, 0.8333, 0.3885], ["Ga", 1.0, 0.3333, 0.3885], ["N", 0.0, 0.5, 0.3762], ["N", 0.1667, 0.8333, 0.3762], ["N", 0.0, 0.0, 0.3762], ["N", 0.1667, 0.3333, 0.3762], ["N", 0.3333, 0.6667, 0.3762], ["N", 0.3333, 0.1667, 0.3762], ["N", 0.5, 0.5, 0.3762], ["N", 0.6667, 0.8333, 0.3762], ["N", 0.5, 0.0, 0.3762], ["N", 0.6667, 0.3333, 0.3762], ["N", 0.8333, 0.6667, 0.3762], ["N", 0.8333, 0.1667, 0.3762], ["Ga", 0.0, 0.5, 0.3387], ["Ga", 0.1667, 0.8333, 0.3387], ["Ga", 0.0, 0.0, 0.3387], ["Ga", 0.1667, 0.3333, 0.3387], ["Ga", 0.3333, 0.6667, 0.3387], ["Ga", 0.3333, 0.1667, 0.3387], ["Ga", 0.5, 0.5, 0.3387], ["Ga", 0.6667, 0.8333, 0.3387], ["Ga", 0.5, 0.0, 0.3387], ["Ga", 0.6667, 0.3333, 0.3387], ["Ga", 0.8333, 0.6667, 0.3387], ["Ga", 0.8333, 0.1667, 0.3387], ["N", 0.1667, 0.6667, 0.3265], ["N", 0.3333, 1.0, 0.3265], ["N", 0.1667, 0.1667, 0.3265], ["N", 0.3333, 0.5, 0.3265], ["N", 0.5, 0.8333, 0.3265], ["N", 0.5, 0.3333, 0.3265], ["N", 0.6667, 0.6667, 0.3265], ["N", 0.8333, 1.0, 0.3265], ["N", 0.6667, 0.1667, 0.3265], ["N", 0.8333, 0.5, 0.3265], ["N", 0.0, 0.8333, 0.3265], ["N", 1.0, 0.3333, 0.3265], ["H", 0.3333, 1.0, 0.3069], ["H", 0.1667, 0.1667, 0.3069], ["H", 0.3333, 0.5, 0.3069], ["H", 0.5, 0.8333, 0.3069], ["H", 0.6667, 0.6667, 0.3069], ["H", 0.6667, 0.1667, 0.3069], ["H", 0.8333, 0.5, 0.3069], ["H", 0.0, 0.8333, 0.3069], ["H", 1.0, 0.3333, 0.3069], ["Ga", 0.9961, 0.4972, 0.9988], ["Ga", 0.1745, 0.8329, 0.9988], ["Ga", 0.0001, 0.0005, 0.0062], ["Ga", 0.1597, 0.3354, 0.9963], ["Ga", 0.333, 0.6677, 0.0093], ["Ga", 0.3291, 0.1606, 0.9985], ["Ga", 0.4952, 0.4965, 0.9993], ["Ga", 0.6651, 0.8305, 0.0003], ["Ga", 0.5017, 0.0056, 0.0002], ["Ga", 0.6645, 0.3342, 0.9997], ["Ga", 0.8331, 0.6672, 0.9994], ["Ga", 0.8327, 0.1708, 0.9998], ["N", 0.1631, 0.664, 0.0132], ["N", 0.3326, 0.9986, 0.013], ["N", 0.1656, 0.1718, 0.0112], ["N", 0.3287, 0.4963, 0.012], ["N", 0.5017, 0.8363, 0.0129], ["N", 0.4932, 0.3298, 0.0116], ["N", 0.6642, 0.6633, 0.0123], ["N", 0.8312, 0.9992, 0.0122], ["N", 0.6672, 0.1698, 0.0128], ["N", 0.8328, 0.502, 0.012], ["N", 0.0047, 0.8336, 0.0114], ["N", 1.0, 0.3344, 0.0125], ["Ga", 0.1631, 0.666, 0.0508], ["Ga", 0.3333, 1.0, 0.0497], ["Ga", 0.1689, 0.1697, 0.0497], ["Ga", 0.3326, 0.4962, 0.0503], ["Ga", 0.5027, 0.8366, 0.0509], ["Ga", 0.4994, 0.3324, 0.0492], ["Ga", 0.6664, 0.6656, 0.0496], ["Ga", 0.832, 0.0006, 0.0503], ["Ga", 0.6671, 0.1678, 0.0498], ["Ga", 0.8332, 0.4997, 0.0494], ["Ga", 0.0006, 0.8315, 0.05], ["Ga", 0.0007, 0.3339, 0.0493], ["N", 0.0, 0.5, 0.0621], ["N", 0.1667, 0.8333, 0.0621], ["N", 0.0, 0.0, 0.0621], ["N", 0.1667, 0.3333, 0.0621], ["N", 0.3333, 0.6667, 0.0621], ["N", 0.3333, 0.1667, 0.0621], ["N", 0.5, 0.5, 0.0621], ["N", 0.6667, 0.8333, 0.0621], ["N", 0.5, 0.0, 0.0621], ["N", 0.6667, 0.3333, 0.0621], ["N", 0.8333, 0.6667, 0.0621], ["N", 0.8333, 0.1667, 0.0621], ["Ga", 0.0, 0.5, 0.0996], ["Ga", 0.1667, 0.8333, 0.0996], ["Ga", 0.0, 0.0, 0.0996], ["Ga", 0.1667, 0.3333, 0.0996], ["Ga", 0.3333, 0.6667, 0.0996], ["Ga", 0.3333, 0.1667, 0.0996], ["Ga", 0.5, 0.5, 0.0996], ["Ga", 0.6667, 0.8333, 0.0996], ["Ga", 0.5, 0.0, 0.0996], ["Ga", 0.6667, 0.3333, 0.0996], ["Ga", 0.8333, 0.6667, 0.0996], ["Ga", 0.8333, 0.1667, 0.0996], ["N", 0.1667, 0.6667, 0.1119], ["N", 0.3333, 1.0, 0.1119], ["N", 0.1667, 0.1667, 0.1119], ["N", 0.3333, 0.5, 0.1119], ["N", 0.5, 0.8333, 0.1119], ["N", 0.5, 0.3333, 0.1119], ["N", 0.6667, 0.6667, 0.1119], ["N", 0.8333, 1.0, 0.1119], ["N", 0.6667, 0.1667, 0.1119], ["N", 0.8333, 0.5, 0.1119], ["N", 0.0, 0.8333, 0.1119], ["N", 1.0, 0.3333, 0.1119], ["Ga", 0.1667, 0.6667, 0.1494], ["Ga", 0.3333, 1.0, 0.1494], ["Ga", 0.1667, 0.1667, 0.1494], ["Ga", 0.3333, 0.5, 0.1494], ["Ga", 0.5, 0.8333, 0.1494], ["Ga", 0.5, 0.3333, 0.1494], ["Ga", 0.6667, 0.6667, 0.1494], ["Ga", 0.8333, 1.0, 0.1494], ["Ga", 0.6667, 0.1667, 0.1494], ["Ga", 0.8333, 0.5, 0.1494], ["Ga", 0.0, 0.8333, 0.1494], ["Ga", 1.0, 0.3333, 0.1494], ["N", 0.0, 0.5, 0.1616], ["N", 0.1667, 0.8333, 0.1616], ["N", 0.0, 0.0, 0.1616], ["N", 0.1667, 0.3333, 0.1616], ["N", 0.3333, 0.6667, 0.1616], ["N", 0.3333, 0.1667, 0.1616], ["N", 0.5, 0.5, 0.1616], ["N", 0.6667, 0.8333, 0.1616], ["N", 0.5, 0.0, 0.1616], ["N", 0.6667, 0.3333, 0.1616], ["N", 0.8333, 0.6667, 0.1616], ["N", 0.8333, 0.1667, 0.1616], ["Ga", 0.0, 0.5, 0.1992], ["Ga", 0.1667, 0.8333, 0.1992], ["Ga", 0.0, 0.0, 0.1992], ["Ga", 0.1667, 0.3333, 0.1992], ["Ga", 0.3333, 0.6667, 0.1992], ["Ga", 0.3333, 0.1667, 0.1992], ["Ga", 0.5, 0.5, 0.1992], ["Ga", 0.6667, 0.8333, 0.1992], ["Ga", 0.5, 0.0, 0.1992], ["Ga", 0.6667, 0.3333, 0.1992], ["Ga", 0.8333, 0.6667, 0.1992], ["Ga", 0.8333, 0.1667, 0.1992], ["N", 0.1667, 0.6667, 0.2114], ["N", 0.3333, 1.0, 0.2114], ["N", 0.1667, 0.1667, 0.2114], ["N", 0.3333, 0.5, 0.2114], ["N", 0.5, 0.8333, 0.2114], ["N", 0.5, 0.3333, 0.2114], ["N", 0.6667, 0.6667, 0.2114], ["N", 0.8333, 1.0, 0.2114], ["N", 0.6667, 0.1667, 0.2114], ["N", 0.8333, 0.5, 0.2114], ["N", 0.0, 0.8333, 0.2114], ["N", 1.0, 0.3333, 0.2114], ["H", 0.3333, 1.0, 0.231], ["H", 0.1667, 0.1667, 0.231], ["H", 0.3333, 0.5, 0.231], ["H", 0.5, 0.8333, 0.231], ["H", 0.6667, 0.6667, 0.231], ["H", 0.6667, 0.1667, 0.231], ["H", 0.8333, 0.5, 0.231], ["H", 0.0, 0.8333, 0.231], ["H", 1.0, 0.3333, 0.231], ["O", 0.2926, 0.6591, 0.5758], ["Sr", 0.2241, 0.6732, 0.6864], ["O", 0.1767, 0.9421, 0.9188], ["O", 0.6204, 0.7295, 0.915], ["O", 0.1168, 0.6876, 0.7824], ["O", 0.2786, 0.0659, 0.7918], ["Sr", 0.5385, 0.2134, 0.7786], ["O", 0.775, 0.1576, 0.6213], ["O", 0.5725, 0.8585, 0.6233], ["O", 0.2036, 0.8067, 0.9648], ["O", 0.062, 0.7566, 0.7003], ["O", 0.2083, 0.2367, 0.8396], ["O", 0.0317, 0.3602, 0.7411], ["Sr", 0.0018, 0.6834, 0.9352], ["Sr", 0.9292, 0.4405, 0.7818], ["Sr", 0.2414, 0.5624, 0.7596], ["O", 0.0719, 0.0295, 0.7438], ["O", 0.9135, 0.7094, 0.5717], ["Sr", 0.5881, 0.566, 0.7737], ["O", 0.6216, 0.5078, 0.6857], ["O", 0.2878, 0.1095, 0.9652], ["Sr", 0.3518, 0.5077, 0.8276], ["O", 0.4653, 0.0841, 0.7398], ["O", 0.853, 0.457, 0.6164], ["Sr", 0.691, 0.3803, 0.6534], ["Sr", 0.8315, 0.5922, 0.7161], ["Sr", 0.5951, 0.0331, 0.6618], ["Sr", 0.5252, 0.2881, 0.7145], ["Sr", 0.414, 0.276, 0.6017], ["O", 0.6563, 0.3535, 0.9655], ["O", 0.1854, 0.1559, 0.6297], ["Sr", 0.022, 0.8537, 0.7799], ["Hf", 0.6414, 0.1294, 0.8327], ["O", 0.7312, 0.3961, 0.7508], ["Hf", 0.3182, 0.1517, 0.8262], ["O", 0.7336, 0.0117, 0.7539], ["O", 0.2762, 0.4722, 0.6826], ["Sr", 0.0636, 0.9808, 0.5916], ["O", 0.9746, 0.1734, 0.9197], ["Sr", 0.3991, 0.9348, 0.6083], ["O", 0.4621, 0.1739, 0.9199], ["Sr", 0.3727, 0.0145, 0.8809], ["O", 0.8404, 0.1812, 0.9655], ["Hf", 0.6456, 0.3335, 0.9294], ["O", 0.1087, 0.3658, 0.8008], ["O", 0.202, 0.8708, 0.5777], ["Sr", 0.0558, 0.5238, 0.8713], ["Sr", 0.2776, 0.6295, 0.9458], ["O", 0.2968, 0.1715, 0.6933], ["Sr", 0.9631, 0.1369, 0.6454], ["O", 0.0926, 0.5101, 0.9169], ["Sr", 0.2944, 0.8097, 0.8152], ["Sr", 0.0746, 0.6374, 0.5939], ["O", 0.4532, 0.6816, 0.7899], ["Sr", 0.8447, 0.9375, 0.7242], ["O", 0.5709, 0.013, 0.5756], ["O", 0.4966, 0.1939, 0.8452], ["O", 0.0083, 0.5031, 0.9642], ["O", 0.849, 0.618, 0.868], ["Hf", 0.72, 0.9745, 0.5975], ["Sr", 0.2518, 0.0206, 0.658], ["O", 0.7441, 0.3164, 0.8146], ["O", 0.4841, 0.1666, 0.6356], ["Sr", 0.4545, 0.6328, 0.5998], ["Sr", 0.1826, 0.1701, 0.9307], ["O", 0.6923, 0.2479, 0.6885], ["Hf", 0.8018, 0.2973, 0.5925], ["O", 0.5596, 0.5297, 0.6288], ["O", 0.1543, 0.3496, 0.961], ["O", 0.2588, 0.1545, 0.5698], ["O", 0.657, 0.8198, 0.9655], ["Sr", 0.842, 0.0978, 0.8801], ["Sr", 0.9601, 0.8502, 0.842], ["O", 0.5565, 0.5852, 0.8619], ["O", 0.8591, 0.9392, 0.6172], ["Sr", 0.4905, 0.8959, 0.7557], ["O", 0.3673, 0.7234, 0.7241], ["Sr", 0.4851, 0.7723, 0.8789], ["O", 0.8345, 0.6937, 0.9644], ["O", 0.9963, 0.0371, 0.8075], ["O", 0.7965, 0.9758, 0.6774], ["O", 0.5333, 0.0065, 0.8048], ["Sr", 0.1719, 0.2893, 0.7143], ["Hf", 0.6543, 0.6554, 0.9472], ["Sr", 0.1904, 0.2196, 0.7736], ["O", 0.4503, 0.354, 0.806], ["O", 0.4841, 0.5157, 0.9641], ["Hf", 0.9741, 0.328, 0.9392], ["O", 0.8574, 0.1524, 0.5736], ["Hf", 0.0238, 0.2155, 0.8263], ["O", 0.671, 0.8099, 0.5739], ["Sr", 0.6654, 0.998, 0.938], ["Sr", 0.6707, 0.4737, 0.8325], ["O", 0.7862, 0.2843, 0.9198], ["Sr", 0.4946, 0.6045, 0.7125], ["Sr", 0.7861, 0.2241, 0.7292], ["O", 0.0091, 0.304, 0.8587], ["O", 0.7022, 0.5359, 0.9191], ["O", 0.285, 0.6662, 0.8521], ["Sr", 0.7049, 0.768, 0.6506], ["O", 0.6549, 0.323, 0.5745], ["O", 0.4933, 0.4832, 0.5731], ["Sr", 0.3831, 0.372, 0.66], ["O", 0.8128, 0.8626, 0.8745], ["O", 0.7961, 0.7057, 0.8054], ["Hf", 0.3362, 0.9796, 0.9422], ["O", 0.9608, 0.4336, 0.5705], ["Sr", 0.7145, 0.559, 0.5936], ["Hf", 0.7148, 0.6656, 0.885], ["O", 0.5931, 0.0203, 0.8674], ["O", 0.7207, 0.7032, 0.7369], ["O", 0.8061, 0.0942, 0.8302], ["O", 0.5037, 0.0121, 0.9658], ["O", 0.3997, 0.8638, 0.9196], ["O", 0.3693, 0.4128, 0.7436], ["Sr", 0.7328, 0.9135, 0.7968], ["O", 0.3322, 0.8562, 0.6539], ["Sr", 0.224, 0.9664, 0.7234], ["O", 0.2179, 0.9572, 0.8433]]}, "structure_after_r2scan": {"lattice_angstrom": [[9.567, 5.524, 0.0], [-9.567, 5.524, 0.0], [0.0, 0.0, 52.162]], "sites_fractional": [["Ga", 0.9941, 0.4918, 0.5374], ["Ga", 0.1762, 0.8404, 0.5424], ["Ga", 0.0011, 0.0014, 0.5292], ["Ga", 0.1698, 0.3346, 0.5316], ["Ga", 0.3241, 0.6647, 0.5409], ["Ga", 0.3273, 0.1622, 0.5387], ["Ga", 0.5001, 0.4953, 0.5386], ["Ga", 0.6622, 0.8221, 0.5389], ["Ga", 0.5119, 0.0003, 0.5414], ["Ga", 0.6624, 0.3296, 0.5383], ["Ga", 0.8477, 0.6735, 0.5387], ["Ga", 0.8368, 0.1631, 0.5387], ["N", 0.1596, 0.666, 0.5268], ["N", 0.3426, 0.0011, 0.5274], ["N", 0.1666, 0.1686, 0.5226], ["N", 0.3353, 0.5033, 0.5258], ["N", 0.4972, 0.8276, 0.527], ["N", 0.4957, 0.3271, 0.5256], ["N", 0.672, 0.6623, 0.5261], ["N", 0.8289, 0.9938, 0.5254], ["N", 0.6726, 0.1674, 0.5262], ["N", 0.8303, 0.4978, 0.5257], ["N", 0.0122, 0.84, 0.525], ["N", 0.0003, 0.3286, 0.5246], ["Ga", 0.1661, 0.6675, 0.4893], ["Ga", 0.3351, 0.9994, 0.4897], ["Ga", 0.169, 0.1679, 0.4858], ["Ga", 0.336, 0.5034, 0.488], ["Ga", 0.4988, 0.8329, 0.4894], ["Ga", 0.4998, 0.3325, 0.4886], ["Ga", 0.6678, 0.6661, 0.4889], ["Ga", 0.8297, 0.9991, 0.4875], ["Ga", 0.6661, 0.1663, 0.4889], ["Ga", 0.832, 0.4993, 0.4886], ["Ga", 0.002, 0.8311, 0.4876], ["Ga", 0.9985, 0.3328, 0.4874], ["N", 0.0, 0.5, 0.4758], ["N", 0.1667, 0.8333, 0.4758], ["N", 0.0, 0.0, 0.4758], ["N", 0.1667, 0.3333, 0.4758], ["N", 0.3333, 0.6667, 0.4758], ["N", 0.3333, 0.1667, 0.4758], ["N", 0.5, 0.5, 0.4758], ["N", 0.6667, 0.8333, 0.4758], ["N", 0.5, 0.0, 0.4758], ["N", 0.6667, 0.3333, 0.4758], ["N", 0.8333, 0.6667, 0.4758], ["N", 0.8333, 0.1667, 0.4758], ["Ga", 0.0, 0.5, 0.4383], ["Ga", 0.1667, 0.8333, 0.4383], ["Ga", 0.0, 0.0, 0.4383], ["Ga", 0.1667, 0.3333, 0.4383], ["Ga", 0.3333, 0.6667, 0.4383], ["Ga", 0.3333, 0.1667, 0.4383], ["Ga", 0.5, 0.5, 0.4383], ["Ga", 0.6667, 0.8333, 0.4383], ["Ga", 0.5, 0.0, 0.4383], ["Ga", 0.6667, 0.3333, 0.4383], ["Ga", 0.8333, 0.6667, 0.4383], ["Ga", 0.8333, 0.1667, 0.4383], ["N", 0.1667, 0.6667, 0.426], ["N", 0.3333, 1.0, 0.426], ["N", 0.1667, 0.1667, 0.426], ["N", 0.3333, 0.5, 0.426], ["N", 0.5, 0.8333, 0.426], ["N", 0.5, 0.3333, 0.426], ["N", 0.6667, 0.6667, 0.426], ["N", 0.8333, 1.0, 0.426], ["N", 0.6667, 0.1667, 0.426], ["N", 0.8333, 0.5, 0.426], ["N", 0.0, 0.8333, 0.426], ["N", 1.0, 0.3333, 0.426], ["Ga", 0.1667, 0.6667, 0.3885], ["Ga", 0.3333, 1.0, 0.3885], ["Ga", 0.1667, 0.1667, 0.3885], ["Ga", 0.3333, 0.5, 0.3885], ["Ga", 0.5, 0.8333, 0.3885], ["Ga", 0.5, 0.3333, 0.3885], ["Ga", 0.6667, 0.6667, 0.3885], ["Ga", 0.8333, 1.0, 0.3885], ["Ga", 0.6667, 0.1667, 0.3885], ["Ga", 0.8333, 0.5, 0.3885], ["Ga", 0.0, 0.8333, 0.3885], ["Ga", 1.0, 0.3333, 0.3885], ["N", 0.0, 0.5, 0.3762], ["N", 0.1667, 0.8333, 0.3762], ["N", 0.0, 0.0, 0.3762], ["N", 0.1667, 0.3333, 0.3762], ["N", 0.3333, 0.6667, 0.3762], ["N", 0.3333, 0.1667, 0.3762], ["N", 0.5, 0.5, 0.3762], ["N", 0.6667, 0.8333, 0.3762], ["N", 0.5, 0.0, 0.3762], ["N", 0.6667, 0.3333, 0.3762], ["N", 0.8333, 0.6667, 0.3762], ["N", 0.8333, 0.1667, 0.3762], ["Ga", 0.0, 0.5, 0.3387], ["Ga", 0.1667, 0.8333, 0.3387], ["Ga", 0.0, 0.0, 0.3387], ["Ga", 0.1667, 0.3333, 0.3387], ["Ga", 0.3333, 0.6667, 0.3387], ["Ga", 0.3333, 0.1667, 0.3387], ["Ga", 0.5, 0.5, 0.3387], ["Ga", 0.6667, 0.8333, 0.3387], ["Ga", 0.5, 0.0, 0.3387], ["Ga", 0.6667, 0.3333, 0.3387], ["Ga", 0.8333, 0.6667, 0.3387], ["Ga", 0.8333, 0.1667, 0.3387], ["N", 0.1667, 0.6667, 0.3265], ["N", 0.3333, 1.0, 0.3265], ["N", 0.1667, 0.1667, 0.3265], ["N", 0.3333, 0.5, 0.3265], ["N", 0.5, 0.8333, 0.3265], ["N", 0.5, 0.3333, 0.3265], ["N", 0.6667, 0.6667, 0.3265], ["N", 0.8333, 1.0, 0.3265], ["N", 0.6667, 0.1667, 0.3265], ["N", 0.8333, 0.5, 0.3265], ["N", 0.0, 0.8333, 0.3265], ["N", 1.0, 0.3333, 0.3265], ["H", 0.3333, 1.0, 0.3069], ["H", 0.1667, 0.1667, 0.3069], ["H", 0.3333, 0.5, 0.3069], ["H", 0.5, 0.8333, 0.3069], ["H", 0.6667, 0.6667, 0.3069], ["H", 0.6667, 0.1667, 0.3069], ["H", 0.8333, 0.5, 0.3069], ["H", 0.0, 0.8333, 0.3069], ["H", 1.0, 0.3333, 0.3069], ["Ga", 0.9945, 0.4977, 0.9988], ["Ga", 0.1768, 0.8346, 0.9984], ["Ga", 0.0013, 0.0016, 0.0055], ["Ga", 0.1614, 0.3385, 0.9963], ["Ga", 0.332, 0.6684, 0.008], ["Ga", 0.3298, 0.1617, 0.9984], ["Ga", 0.4955, 0.4972, 0.9997], ["Ga", 0.6659, 0.8317, 0.9999], ["Ga", 0.503, 0.0073, 0.9997], ["Ga", 0.6651, 0.3357, 0.9994], ["Ga", 0.8337, 0.6683, 0.999], ["Ga", 0.8348, 0.1726, 0.9992], ["N", 0.1626, 0.6646, 0.013], ["N", 0.3343, 1.0, 0.0129], ["N", 0.1664, 0.1732, 0.0112], ["N", 0.3297, 0.4984, 0.0122], ["N", 0.5015, 0.8368, 0.0125], ["N", 0.4939, 0.3307, 0.0117], ["N", 0.665, 0.6649, 0.0123], ["N", 0.8322, 0.0002, 0.0121], ["N", 0.669, 0.1716, 0.0125], ["N", 0.8317, 0.5031, 0.0122], ["N", 0.006, 0.8349, 0.0112], ["N", 0.0009, 0.336, 0.0125], ["Ga", 0.1632, 0.666, 0.0504], ["Ga", 0.3335, 0.0001, 0.0495], ["Ga", 0.1689, 0.1699, 0.0494], ["Ga", 0.3325, 0.497, 0.0501], ["Ga", 0.5023, 0.8364, 0.0504], ["Ga", 0.4994, 0.3324, 0.0491], ["Ga", 0.6666, 0.6659, 0.0494], ["Ga", 0.8321, 0.0008, 0.05], ["Ga", 0.6674, 0.1681, 0.0494], ["Ga", 0.8328, 0.4999, 0.0492], ["Ga", 0.0008, 0.8317, 0.0496], ["Ga", 0.0006, 0.334, 0.0492], ["N", 0.0, 0.5, 0.0621], ["N", 0.1667, 0.8333, 0.0621], ["N", 0.0, 0.0, 0.0621], ["N", 0.1667, 0.3333, 0.0621], ["N", 0.3333, 0.6667, 0.0621], ["N", 0.3333, 0.1667, 0.0621], ["N", 0.5, 0.5, 0.0621], ["N", 0.6667, 0.8333, 0.0621], ["N", 0.5, 0.0, 0.0621], ["N", 0.6667, 0.3333, 0.0621], ["N", 0.8333, 0.6667, 0.0621], ["N", 0.8333, 0.1667, 0.0621], ["Ga", 0.0, 0.5, 0.0996], ["Ga", 0.1667, 0.8333, 0.0996], ["Ga", 0.0, 0.0, 0.0996], ["Ga", 0.1667, 0.3333, 0.0996], ["Ga", 0.3333, 0.6667, 0.0996], ["Ga", 0.3333, 0.1667, 0.0996], ["Ga", 0.5, 0.5, 0.0996], ["Ga", 0.6667, 0.8333, 0.0996], ["Ga", 0.5, 0.0, 0.0996], ["Ga", 0.6667, 0.3333, 0.0996], ["Ga", 0.8333, 0.6667, 0.0996], ["Ga", 0.8333, 0.1667, 0.0996], ["N", 0.1667, 0.6667, 0.1119], ["N", 0.3333, 1.0, 0.1119], ["N", 0.1667, 0.1667, 0.1119], ["N", 0.3333, 0.5, 0.1119], ["N", 0.5, 0.8333, 0.1119], ["N", 0.5, 0.3333, 0.1119], ["N", 0.6667, 0.6667, 0.1119], ["N", 0.8333, 1.0, 0.1119], ["N", 0.6667, 0.1667, 0.1119], ["N", 0.8333, 0.5, 0.1119], ["N", 0.0, 0.8333, 0.1119], ["N", 1.0, 0.3333, 0.1119], ["Ga", 0.1667, 0.6667, 0.1494], ["Ga", 0.3333, 1.0, 0.1494], ["Ga", 0.1667, 0.1667, 0.1494], ["Ga", 0.3333, 0.5, 0.1494], ["Ga", 0.5, 0.8333, 0.1494], ["Ga", 0.5, 0.3333, 0.1494], ["Ga", 0.6667, 0.6667, 0.1494], ["Ga", 0.8333, 1.0, 0.1494], ["Ga", 0.6667, 0.1667, 0.1494], ["Ga", 0.8333, 0.5, 0.1494], ["Ga", 0.0, 0.8333, 0.1494], ["Ga", 1.0, 0.3333, 0.1494], ["N", 0.0, 0.5, 0.1616], ["N", 0.1667, 0.8333, 0.1616], ["N", 0.0, 0.0, 0.1616], ["N", 0.1667, 0.3333, 0.1616], ["N", 0.3333, 0.6667, 0.1616], ["N", 0.3333, 0.1667, 0.1616], ["N", 0.5, 0.5, 0.1616], ["N", 0.6667, 0.8333, 0.1616], ["N", 0.5, 0.0, 0.1616], ["N", 0.6667, 0.3333, 0.1616], ["N", 0.8333, 0.6667, 0.1616], ["N", 0.8333, 0.1667, 0.1616], ["Ga", 0.0, 0.5, 0.1992], ["Ga", 0.1667, 0.8333, 0.1992], ["Ga", 0.0, 0.0, 0.1992], ["Ga", 0.1667, 0.3333, 0.1992], ["Ga", 0.3333, 0.6667, 0.1992], ["Ga", 0.3333, 0.1667, 0.1992], ["Ga", 0.5, 0.5, 0.1992], ["Ga", 0.6667, 0.8333, 0.1992], ["Ga", 0.5, 0.0, 0.1992], ["Ga", 0.6667, 0.3333, 0.1992], ["Ga", 0.8333, 0.6667, 0.1992], ["Ga", 0.8333, 0.1667, 0.1992], ["N", 0.1667, 0.6667, 0.2114], ["N", 0.3333, 1.0, 0.2114], ["N", 0.1667, 0.1667, 0.2114], ["N", 0.3333, 0.5, 0.2114], ["N", 0.5, 0.8333, 0.2114], ["N", 0.5, 0.3333, 0.2114], ["N", 0.6667, 0.6667, 0.2114], ["N", 0.8333, 1.0, 0.2114], ["N", 0.6667, 0.1667, 0.2114], ["N", 0.8333, 0.5, 0.2114], ["N", 0.0, 0.8333, 0.2114], ["N", 1.0, 0.3333, 0.2114], ["H", 0.3333, 1.0, 0.231], ["H", 0.1667, 0.1667, 0.231], ["H", 0.3333, 0.5, 0.231], ["H", 0.5, 0.8333, 0.231], ["H", 0.6667, 0.6667, 0.231], ["H", 0.6667, 0.1667, 0.231], ["H", 0.8333, 0.5, 0.231], ["H", 0.0, 0.8333, 0.231], ["H", 1.0, 0.3333, 0.231], ["O", 0.2823, 0.6448, 0.5748], ["Sr", 0.2142, 0.6794, 0.6863], ["O", 0.1799, 0.9453, 0.9189], ["O", 0.5815, 0.7059, 0.9166], ["O", 0.1177, 0.7108, 0.7814], ["O", 0.2764, 0.0851, 0.7923], ["Sr", 0.5333, 0.2317, 0.7787], ["O", 0.7699, 0.1544, 0.6212], ["O", 0.5652, 0.8573, 0.623], ["O", 0.2115, 0.8107, 0.9647], ["O", 0.0622, 0.781, 0.6977], ["O", 0.2061, 0.2645, 0.8398], ["O", 0.0278, 0.3818, 0.7402], ["Sr", 0.0097, 0.6861, 0.9358], ["Sr", 0.9272, 0.4626, 0.7806], ["Sr", 0.238, 0.5797, 0.7593], ["O", 0.0659, 0.0444, 0.7444], ["O", 0.9084, 0.7062, 0.572], ["Sr", 0.5826, 0.5872, 0.7731], ["O", 0.6173, 0.5192, 0.6846], ["O", 0.2867, 0.1098, 0.9653], ["Sr", 0.3508, 0.5304, 0.827], ["O", 0.4593, 0.0993, 0.7402], ["O", 0.8444, 0.4537, 0.6164], ["Sr", 0.6791, 0.3802, 0.6533], ["Sr", 0.8287, 0.6101, 0.7153], ["Sr", 0.5906, 0.0336, 0.6621], ["Sr", 0.5213, 0.2999, 0.7145], ["Sr", 0.3996, 0.2744, 0.6027], ["O", 0.6533, 0.3565, 0.9653], ["O", 0.1739, 0.1441, 0.6298], ["Sr", 0.0239, 0.8792, 0.7816], ["Hf", 0.6419, 0.152, 0.8321], ["O", 0.7266, 0.4121, 0.7496], ["Hf", 0.3121, 0.1738, 0.8264], ["O", 0.7302, 0.0265, 0.753], ["O", 0.2691, 0.4799, 0.6821], ["Sr", 0.0566, 0.9719, 0.5927], ["O", 0.9866, 0.19, 0.9188], ["Sr", 0.397, 0.9434, 0.6088], ["O", 0.4638, 0.1805, 0.9201], ["Sr", 0.37, 0.0273, 0.8796], ["O", 0.8481, 0.1808, 0.9651], ["Hf", 0.6482, 0.3383, 0.9292], ["O", 0.1077, 0.3886, 0.7998], ["O", 0.1989, 0.8649, 0.5774], ["Sr", 0.0668, 0.5561, 0.8715], ["Sr", 0.321, 0.6421, 0.9392], ["O", 0.2902, 0.1819, 0.6936], ["Sr", 0.9544, 0.1285, 0.6459], ["O", 0.1018, 0.5222, 0.9175], ["Sr", 0.2938, 0.8353, 0.8144], ["Sr", 0.0755, 0.6354, 0.5954], ["O", 0.4522, 0.704, 0.7892], ["Sr", 0.8391, 0.9489, 0.7236], ["O", 0.566, 0.0095, 0.5752], ["O", 0.4902, 0.2088, 0.844], ["O", 0.99, 0.4977, 0.9645], ["O", 0.8436, 0.642, 0.8679], ["Hf", 0.7145, 0.972, 0.5978], ["Sr", 0.2393, 0.0149, 0.66], ["O", 0.7407, 0.3367, 0.8135], ["O", 0.4762, 0.1673, 0.6354], ["Sr", 0.4511, 0.6342, 0.5994], ["Sr", 0.1861, 0.1739, 0.9305], ["O", 0.6819, 0.2485, 0.6882], ["Hf", 0.7981, 0.2959, 0.5926], ["O", 0.5463, 0.5217, 0.6281], ["O", 0.1592, 0.3578, 0.9613], ["O", 0.2498, 0.1474, 0.5697], ["O", 0.6569, 0.8211, 0.965], ["Sr", 0.8434, 0.1353, 0.8805], ["Sr", 0.9468, 0.8767, 0.8436], ["O", 0.5519, 0.5972, 0.8612], ["O", 0.8497, 0.9316, 0.6174], ["Sr", 0.4865, 0.9106, 0.7552], ["O", 0.3631, 0.7372, 0.7233], ["Sr", 0.5021, 0.8016, 0.8766], ["O", 0.8355, 0.6969, 0.9643], ["O", 0.9982, 0.0641, 0.8078], ["O", 0.7802, 0.9713, 0.6766], ["O", 0.5365, 0.0271, 0.8043], ["Sr", 0.1648, 0.3036, 0.7147], ["Hf", 0.6501, 0.6523, 0.9474], ["Sr", 0.1889, 0.239, 0.7735], ["O", 0.4448, 0.3747, 0.8057], ["O", 0.4817, 0.5163, 0.9648], ["Hf", 0.9832, 0.3396, 0.9395], ["O", 0.8535, 0.1507, 0.5736], ["Hf", 0.023, 0.2423, 0.826], ["O", 0.6677, 0.8087, 0.5737], ["Sr", 0.6724, 0.0041, 0.9375], ["Sr", 0.6706, 0.4976, 0.8314], ["O", 0.7902, 0.2898, 0.92], ["Sr", 0.4874, 0.6166, 0.7116], ["Sr", 0.7813, 0.2394, 0.7294], ["O", 0.006, 0.3368, 0.8576], ["O", 0.6978, 0.5385, 0.919], ["O", 0.2927, 0.6975, 0.8519], ["Sr", 0.6912, 0.7596, 0.6514], ["O", 0.6515, 0.3198, 0.5742], ["O", 0.4879, 0.4801, 0.5727], ["Sr", 0.3726, 0.3731, 0.6606], ["O", 0.7845, 0.8728, 0.8782], ["O", 0.7936, 0.7326, 0.8058], ["Hf", 0.341, 0.9839, 0.9416], ["O", 0.9582, 0.4339, 0.5709], ["Sr", 0.7076, 0.555, 0.5938], ["Hf", 0.7019, 0.672, 0.8858], ["O", 0.595, 0.0474, 0.8672], ["O", 0.7119, 0.7142, 0.7355], ["O", 0.8059, 0.1155, 0.8307], ["O", 0.5097, 0.018, 0.9653], ["O", 0.4093, 0.8762, 0.9185], ["O", 0.3629, 0.431, 0.7433], ["Sr", 0.7315, 0.9363, 0.7963], ["O", 0.318, 0.8519, 0.652], ["Sr", 0.2174, 0.979, 0.7245], ["O", 0.2067, 0.9793, 0.8436]]}, "definitions": "The barrier for holes is the channel's valence edge less the insulator's, and that for electrons is the insulator's conduction edge less the channel's. By our own rule, the glass's valence edge passes over one filled level for every 20 anions, which in oxides usually puts it 0.2 to 0.7 eV under the highest, and with nitrogen can put it further. Its conduction edge passes over up to as many empty levels that are spread over fewer than ten atoms.", "run_times": ["r²SCAN and HSE06 on the channel's crystal (4 atoms): 11 s on 16 vCPUs (Intel Xeon).", "melt, quench and vibrations of the glass with PET-MAD, 6 runs (99 atoms): 2,639 to 2,759 s each on 4 vCPUs (AMD EPYC).", "r²SCAN relaxation of the glass in the DFT code, 6 runs (99 atoms): 403 to 711 s each on 16 vCPUs (AMD EPYC).", "levels of the glass in the DFT code, once with HSE06 and twice with dielectric-dependent PBE0, 6 runs (99 atoms): 349 to 619 s each on 16 vCPUs (AMD EPYC).", "melt and quench of the insulator on the channel with PET-MAD, 10 runs (287 atoms): 746 to 2,207 s each on 16 vCPUs (AMD EPYC, Intel Xeon).", "r²SCAN relaxation of the stack in the DFT code, 10 runs (377 atoms): 591 to 1,157 s each on 16 vCPUs (AMD EPYC, Intel Xeon)."]}